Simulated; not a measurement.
{"title": "First ligand exchange, on hydroxylated monoclinic HfO₂(-111), with 2.3 terminal OH and 2.3 bridging OH per nm²: SiH₂Me₂ binds at O–H and loses H as H₂", "sort": "first ligand exchange", "process": "Steps of this sort occur in a precursor's half-cycle of atomic layer deposition. These molecules and this surface are one of many combinations that were calculated for comparison, and need not be a working process.", "equation": "O–H* + SiH₂Me₂ → O–SiHMe₂* + H₂", "notation": "A star marks what is bound to the surface. Me is methyl.", "surface": "hydroxylated monoclinic HfO₂(-111), with 2.3 terminal OH and 2.3 bridging OH per nm²", "molecules": ["SiH₂Me₂, dimethylsilane", "H₂, hydrogen"], "series": [{"series": "on several surfaces: SiH₂Me₂ binds at X–H and loses H as H₂", "what_changes": "the surface", "here": "hydroxylated monoclinic HfO₂(-111), with 2.3 terminal OH and 2.3 bridging OH per nm²"}, {"series": "on hydroxylated monoclinic HfO₂(-111), with 2.3 terminal OH and 2.3 bridging OH per nm²: SiMe₂L₂ binds at O–H and loses L as HL", "what_changes": "the ligand L", "here": "H"}, {"series": "on hydroxylated monoclinic HfO₂(-111), with 2.3 terminal OH and 2.3 bridging OH per nm²: a precursor of Si binds at O–H and loses H as H₂", "what_changes": "the rest of the precursor", "here": "SiH₂Me₂"}], "method": {"slab": "The slab was cut from the bulk crystal, with 3 trilayers, of which the lowest is held. Water was split on it, at places that were sought with the learned potential PET-MAD and ranked in r²SCAN+rVV10. Its back has the same ending, which is held too. The cell has r²SCAN+rVV10's own lattice constants. A terminal OH can lean over to bridge two Hf at almost no change of energy, so an adsorbate can move it. On the like face of ZrO₂ every OH is bridging. For this record DFT relaxed all but the 45 held atoms of the slab's 126 (Hf₃₆H₁₂O₇₈), in a periodic cell of 11.87 by 12.09 Å at 114° (1.31 nm²) that is 27.5 Å high. Any DFT that went into making the slab beforehand, as for its lattice constants, was done in our DFT code, another plane-wave PAW code.", "dft": "Plane-wave PAW DFT in VASP 6.6.1, with a cutoff of 500 eV, the Γ point alone, Gaussian smearing of 0.01 eV and a dipole correction. Each gas is one molecule in a box, at the same cutoff. The PAW datasets are VASP's C_GW_new, H_GW, Hf_sv_GW, O_GW_new and Si, whose projectors are applied in real space on slabs. Structures were converged on r²SCAN+rVV10's own forces, to 0.03 eV/Å unless a doubt says otherwise, by our optimiser, in which a learned potential only chooses the next point. Each energy is then a single point from a fresh start, with its total moment held at a whole number. Where a closed shell on a slab had orbitals that polarise easily, or a narrow gap, a start with opposed moments was tried too, and a triplet if that won, if the gap was narrow or, in r²SCAN+rVV10, if one atom had filled and empty levels close together. A molecule with a small gap was tried at other total moments. Other methods began from r²SCAN+rVV10's moments, and on a slab kept an open shell's total. The lowest state is given, and that search can miss a lower one. The values in HSE06-D3(BJ), rev-vdW-DF2 and RPBE are such single points on r²SCAN+rVV10's structures, and not those methods' own minima or saddles. RPBE has no dispersion term, so can put a state that dispersion binds, as it does a large adsorbed molecule, far too high. Short launches in RPBE start each run, seed its spins, and print the charges of r²SCAN+rVV10's orbitals, which they then hold still. Their energies and forces, of which VASP can warn, aren't used.", "search": "Paths were searched with the potential PET-MAD (PET-MAD-S 1.6, learned from r²SCAN without spin), with D3(BJ) added. From 16 choices of reacting atoms it relaxed 224 poses with the bonds half made, tried to climb from 37 of them to saddles, and drove the bonds from 20 other starts, and found 48 paths, repeats included. The choices were of these sorts: at an OH bonded to one Hf, with that group's own hydrogen; at an OH bonded to two Hf, with that group's own hydrogen; at an OH bonded to two Hf, with the proton of a neighbour, an OH bonded to one Hf; at an OH bonded to one Hf, with the proton of a neighbour, an OH bonded to two Hf; at an O atom bonded to three Hf, with the proton of a neighbour, an OH bonded to two Hf; at an O atom bonded to three Hf, with the proton of a neighbour, an OH bonded to one Hf. A second learned potential made 192 further searches for saddles and relaxed 200 poses of the adsorbed gas. The path that is given began as the second potential's proposal. 10 of the lowest paths were then tried in DFT. The record gives one that runs downhill from the gas if there is one, and otherwise the lowest, preferring those without side reactions. Each saddle has a negative curvature in DFT, and was followed down on both sides. A lower path, or another reaction altogether, may exist. Any barrier between the gas and the path's start wasn't searched for in DFT.", "zero_point_terms": "They are harmonic, from the vibrations of 18 atoms at and around the reacting bonds, with all the others held. Each is for r²SCAN+rVV10's own states, and needn't suit a method whose value is between others. DFT's are from central differences of 0.03 Å, which soften the turning of an X–H, so that a free H₂'s or HF's reads up to about 200i cm⁻¹. "}, "known_errors": ["This sort of step missed our check against measurements. Against 4 measured apparent activation energies, of silanes with silica's OH and of water with Al–CH₃, with zero-point terms added, r²SCAN+rVV10 was off by 0.27 eV on average (31% of their mean size), and too low in 2. On the same structures the error was 0.26 eV (30%) in HSE06-D3(BJ), 0.28 eV (33%) in rev-vdW-DF2, 0.48 eV (56%) in RPBE. Of 5 differences over 0.3 eV between those cases, r²SCAN+rVV10 had the right sign in 3, and was off by 0.45 eV (55%) on average. One reference was measured in supercritical CO₂, and one is our slope through two measured rates. No barrier of a metal precursor, or on a nitride, was checked. As a rough test of energies, one molecule's ligand exchanges in r²SCAN+rVV10 released this share of a whole cycle's measured heat, which includes the film's condensation: 72% for Al₂O₃. These checks, and any counts of repeated searches, are from calculations in our DFT code, another code. On our DFT code's structures for 81 cases, VASP's barriers and energies differed from that code's by a mean 0.016 eV in r²SCAN+rVV10 (1.4% of their mean size), by 0.009 eV or less in HSE06-D3(BJ) and RPBE (under 1%), and by 0.031 eV in rev-vdW-DF2 (3%). In the 38 quickest of 64 cases that were repeated whole, r²SCAN+rVV10's values differed by a median 0.013 eV (1%). But three of those searches ended with another path or site, and had values up to fourfold, or 1.5 eV, apart.", "In 97 random steps of this kind, searched with one potential, a second search with twice the tries found a path more than 0.1 eV lower, or one with no barrier, in 16, where barriers averaged 0.9 eV. Three slower ones hadn't ended, and neither search can find a mechanism that wasn't among its routes.", "In our DFT code, a finer k-mesh moved barriers and reaction energies by under 0.01 eV on average (under 1%), and by 0.17 eV at most.", "Energies are electronic ones, extrapolated to no smearing, with no zero-point, thermal or entropy terms and no spin–orbit coupling. They hold for this slab and coverage, and the slab's size wasn't varied for this case."], "doubts": ["Some of these results are doubtful; see the notes after them."], "reacting_bonds": {"site_and_mechanism": "at an O atom bonded to three Hf, with the proton of a neighbour, an OH bonded to two Hf", "bonds_to_form": ["H120–H129", "Si127–O114"], "bonds_to_break": ["O117–H120", "Si127–H129"]}, "outcome": "One saddle was found on the path.", "values": [{"quantity": "barrier", "definition": "The energy of the saddle less that of the adsorbed complex. The path itself starts 0.42 eV above the latter, and no barrier between those two was calculated.", "eV": {"r²SCAN+rVV10": 0.79, "HSE06-D3(BJ)": 0.9, "rev-vdW-DF2": 0.82, "RPBE": 1.17}, "agreement": "The slab's 3 methods with dispersion span 0.11 eV, or 14% of r²SCAN+rVV10's value.", "zero_point_term_to_add_eV": {"r²SCAN+rVV10": -0.13}}, {"quantity": "saddle's energy from the gas", "definition": "The energy of the saddle less that of the reactants apart. It's negative where the saddle lies below the gas's level.", "eV": {"r²SCAN+rVV10": 0.04, "HSE06-D3(BJ)": 0.05, "rev-vdW-DF2": 0.19, "RPBE": 1.38}, "agreement": "The slab's 3 methods with dispersion agree on the sign, and span 0.15 eV. RPBE, without dispersion, has the same sign as r²SCAN+rVV10.", "zero_point_term_to_add_eV": {"r²SCAN+rVV10": -0.08}}, {"quantity": "reverse barrier", "definition": "The energy of the saddle less that of the path's end.", "eV": {"r²SCAN+rVV10": 0.84, "HSE06-D3(BJ)": 0.82, "rev-vdW-DF2": 0.81, "RPBE": 0.84}, "agreement": "The slab's 3 methods with dispersion span 0.03 eV, or 4% of r²SCAN+rVV10's value.", "zero_point_term_to_add_eV": {"r²SCAN+rVV10": -0.02}}, {"quantity": "largest rise", "definition": "Each method's own largest rise from one state to a later one, between the reactants and the products, among the states that it calculated. In r²SCAN+rVV10 it's from the adsorbed complex to the saddle.", "eV": {"r²SCAN+rVV10": 0.79, "HSE06-D3(BJ)": 0.9, "rev-vdW-DF2": 0.82, "RPBE": 1.38}, "agreement": "The slab's 3 methods with dispersion span 0.11 eV, or 14% of r²SCAN+rVV10's value.", "zero_point_term_to_add_eV": {"r²SCAN+rVV10": -0.13}}, {"quantity": "adsorption energy", "definition": "The energy of the adsorbed complex less that of the reactants apart. It's negative where the gas binds, before it reacts. Only places near the reacting sites were searched.", "eV": {"r²SCAN+rVV10": -0.74, "HSE06-D3(BJ)": -0.85, "rev-vdW-DF2": -0.64, "RPBE": 0.21}, "agreement": "The slab's 3 methods with dispersion agree on the sign, and span 0.21 eV, or 28% of r²SCAN+rVV10's value. RPBE, without dispersion, has the opposite sign to r²SCAN+rVV10.", "zero_point_term_to_add_eV": {"r²SCAN+rVV10": 0.05}}, {"quantity": "reaction energy", "definition": "The energy of the products apart less that of the reactants apart. It's negative where the step releases energy. The surface after was relaxed from this path's end, and may not be in its lowest form.", "eV": {"r²SCAN+rVV10": -0.64, "HSE06-D3(BJ)": -0.62, "rev-vdW-DF2": -0.55, "RPBE": 0.31}, "agreement": "The slab's 3 methods with dispersion agree on the sign, and span 0.09 eV, or 14% of r²SCAN+rVV10's value. RPBE, without dispersion, has the opposite sign to r²SCAN+rVV10.", "zero_point_term_to_add_eV": {"r²SCAN+rVV10": -0.18}}, {"quantity": "reaction energy to the lowest product found", "definition": "The same equation's energy, to the lowest product of a separate search over sites and conformers, which a learned potential proposed and DFT relaxed. No path to that product was calculated. This case's series take this value. Its route or site, before it relaxed: at an OH bonded to one Hf, with that group's own hydrogen. In it O121 is bonded to Si127 and Hf97; Si127 is bonded to H128, O121, C130 and C134.", "eV": {"r²SCAN+rVV10": -1.47, "HSE06-D3(BJ)": -1.48, "rev-vdW-DF2": -1.35, "RPBE": -0.65}, "agreement": "The slab's 3 methods with dispersion agree on the sign, and span 0.13 eV, or 9% of r²SCAN+rVV10's value. RPBE, without dispersion, has the same sign as r²SCAN+rVV10."}, {"quantity": "reaction energy before anything leaves", "definition": "The energy of the path's end less that of the reactants apart.", "eV": {"r²SCAN+rVV10": -0.8, "HSE06-D3(BJ)": -0.78, "rev-vdW-DF2": -0.62, "RPBE": 0.54}, "agreement": "The slab's 3 methods with dispersion agree on the sign, and span 0.18 eV, or 23% of r²SCAN+rVV10's value. RPBE, without dispersion, has the opposite sign to r²SCAN+rVV10.", "zero_point_term_to_add_eV": {"r²SCAN+rVV10": -0.05}}, {"quantity": "desorption energy of what leaves", "definition": "The energy of the products apart less that of the path's end. It includes the surface's relaxation afterwards, and no barrier to it was searched for.", "eV": {"r²SCAN+rVV10": 0.15, "HSE06-D3(BJ)": 0.15, "rev-vdW-DF2": 0.08, "RPBE": -0.23}, "agreement": "The slab's 3 methods with dispersion agree on the sign, and span 0.07 eV, or 47% of r²SCAN+rVV10's value. RPBE, without dispersion, has the opposite sign to r²SCAN+rVV10.", "zero_point_term_to_add_eV": {"r²SCAN+rVV10": -0.13}}], "rate_constants": {"about": "log₁₀ of rates in s⁻¹ over one saddle at one site, by harmonic transition-state theory. Each takes its method's energies, and r²SCAN+rVV10's quantum vibrations of the atoms that the zero-point terms cover, with those under 50 cm⁻¹ raised to that. The spread is that of the methods with dispersion. It isn't the whole error, since tunnelling, other paths, anharmonic motion and the other atoms' entropy are left out. None is given where a barrier is too low for the theory, or from a molecule that the method binds by under 3kT. They haven't been checked against measurements, and aren't rates of growth or etching.", "tables": [{"of": "From the gas over the saddle. It's for a free site and an ideal gas at 1 Torr, and holds while adsorbed molecules mostly desorb again. None is given where they would mostly fill the site.", "rates": [{"celsius": 100, "log10_per_second": {"r²SCAN+rVV10": 1.0, "HSE06-D3(BJ)": 0.9, "rev-vdW-DF2": -1.0, "RPBE": -17.0}, "spread_in_decades": 2.0}, {"celsius": 200, "log10_per_second": {"r²SCAN+rVV10": 0.9, "HSE06-D3(BJ)": 0.9, "rev-vdW-DF2": -0.6, "RPBE": -13.3}, "spread_in_decades": 1.5}, {"celsius": 300, "log10_per_second": {"r²SCAN+rVV10": 1.0, "HSE06-D3(BJ)": 0.9, "rev-vdW-DF2": -0.3, "RPBE": -10.8}, "spread_in_decades": 1.3}, {"celsius": 400, "log10_per_second": {"r²SCAN+rVV10": 1.0, "HSE06-D3(BJ)": 1.0, "rev-vdW-DF2": -0.1, "RPBE": -9.0}, "spread_in_decades": 1.1}]}, {"of": "From the adsorbed complex over the saddle. The molecule can desorb instead, so this doesn't rank gases by how readily they react.", "rates": [{"celsius": 100, "log10_per_second": {"r²SCAN+rVV10": 3.6, "HSE06-D3(BJ)": 2.0, "rev-vdW-DF2": 3.1, "RPBE": null}, "spread_in_decades": 1.6}, {"celsius": 200, "log10_per_second": {"r²SCAN+rVV10": 5.5, "HSE06-D3(BJ)": 4.3, "rev-vdW-DF2": 5.1, "RPBE": null}, "spread_in_decades": 1.2}, {"celsius": 300, "log10_per_second": {"r²SCAN+rVV10": 6.7, "HSE06-D3(BJ)": 5.7, "rev-vdW-DF2": 6.4, "RPBE": null}, "spread_in_decades": 1.0}, {"celsius": 400, "log10_per_second": {"r²SCAN+rVV10": 7.6, "HSE06-D3(BJ)": 6.7, "rev-vdW-DF2": 7.3, "RPBE": null}, "spread_in_decades": 0.9}]}]}, "notes": ["HSE06-D3(BJ)'s exact exchange is on VASP's coarser grid (PRECFOCK = Fast). "], "states": {"about": "All of these are r²SCAN+rVV10's, unless a key names another method. An atom's number is its place in the cell, and a bonded neighbour is any atom within about 1.3 times the sum of the covalent radii, which at a saddle can be a mere contact. Energies count from the surface before the step, with any arriving gas far away. An imaginary wavenumber is from DFT's curvature along a direction that the optimiser's model gave, so its size is roughly a lower limit. Stiff vibrations are the harmonic ones above 1300 cm⁻¹, of the atoms around the reacting bonds alone. A slab's gap and edges are those of the whole thin slab at its k-points, surface states and underside included, so they aren't the material's own. Where a molecule has no bound empty level, its LUMO is a state of its box. The dipole is the whole cell's, and is positive where its positive end is on top. Bader's charges are from VASP's smooth valence density, in basins that critic2 found, and in tests lay up to 0.23 e from those of our DFT code (about 6% of Si's, and 10% of H's). ", "in_order": [{"state": "the surface before the step", "is": "a minimum", "lengths_Å": {"O117–H120": 1.0}, "stiff_vibrations_per_cm": [3111], "bonded_neighbours_Å": {"O114": "Hf93 2.09, Hf102 2.12, Hf107 2.23", "O117": "H120 1.00, Hf106 2.12, Hf93 2.16", "H120": "O117 1.00"}, "bader_charges_e": {"O114": -1.33, "O117": -1.34, "H120": 0.68}, "gap_eV": {"r²SCAN+rVV10": 4.84, "HSE06-D3(BJ)": 5.93}, "band_edges_from_the_vacuum_eV": {"r²SCAN+rVV10": {"highest_filled": -7.02, "lowest_empty": -2.18}, "HSE06-D3(BJ)": {"highest_filled": -7.75, "lowest_empty": -1.82}}, "dipole_e_Å": 0.01}, {"state": "the arriving gas", "is": "a molecule of SiC₂H₈", "lengths_Å": {"Si127–H129": 1.49}, "bonded_neighbours_Å": {"Si127": "H128 1.49, H129 1.49, C134 1.87, C130 1.87", "H129": "Si127 1.49"}, "bader_charges_e": {"Si127": 2.69, "H129": -0.67}, "homo_lumo_gap_eV": {"r²SCAN+rVV10": 7.64, "HSE06-D3(BJ)": 7.96}}, {"state": "the adsorbed complex", "is": "a minimum off the path, the lowest that was found with the gas whole, which may lie at another site", "energy_eV": -0.74, "lengths_Å": {"Si127–H129": 1.51, "H129–Hf106": 2.2, "Si127–Hf106": 3.54}, "bonded_neighbours_Å": {"Hf106": "O84 2.02, O94 2.06, O86 2.14, O117 2.14, O111 2.16, O112 2.24, H129 2.20", "Si127": "H128 1.49, H129 1.51, C130 1.86, C134 1.86", "H129": "Si127 1.51, Hf106 2.20"}, "bader_charges_e": {"Hf106": 2.65, "Si127": 2.7, "H129": -0.69, "sum over the atoms from the gas": 0.04}, "gap_eV": {"r²SCAN+rVV10": 4.85, "HSE06-D3(BJ)": 5.95}, "dipole_e_Å": 0.21, "other_bonds_since_the_reactants": "Hf106–H129 formed"}, {"state": "the path's start", "is": "a minimum", "energy_eV": -0.32, "lengths_Å": {"H120–H129": 1.59, "Si127–O114": 1.74, "O117–H120": 0.98, "Si127–H129": 1.57}, "other_bonds_since_the_reactants": "Hf107–H128 and Hf108–O123 formed, and Si127–H128 parted"}, {"state": "the saddle", "is": "a saddle", "energy_eV": 0.04, "lengths_Å": {"H120–H129": 0.95, "Si127–O114": 1.7, "O117–H120": 1.29, "Si127–H129": 1.86}, "angles_deg": {"O117–H120–H129": 171, "Si127–H129–H120": 112, "H129–Si127–O114": 84}, "imaginary_wavenumber_per_cm": 734, "bonded_neighbours_Å": {"O114": "Si127 1.70, Hf93 2.16, Hf102 2.24, Hf107 2.47", "O117": "Hf93 2.06, Hf106 2.06", "H120": "H129 0.95", "Si127": "H128 1.62, H129 1.86, O114 1.70, C134 1.86, C130 1.86", "H129": "H120 0.95, Si127 1.86"}, "bader_charges_e": {"O114": -1.51, "O117": -1.24, "H120": 0.4, "Si127": 2.82, "H129": -0.47}, "gap_eV": {"r²SCAN+rVV10": 4.42, "HSE06-D3(BJ)": 5.37}, "dipole_e_Å": 0.22, "other_bonds_since_the_reactants": "Hf107–H128 and Hf108–O123 formed"}, {"state": "the path's end", "is": "a minimum", "energy_eV": -0.8, "lengths_Å": {"H120–H129": 0.76, "Si127–O114": 1.66, "O117–H120": 2.18, "Si127–H129": 3.45}, "bonded_neighbours_Å": {"O114": "Si127 1.66, Hf93 2.23, Hf102 2.23, Hf107 2.69", "O117": "Hf93 1.98, Hf106 1.98", "H120": "H129 0.76", "Si127": "H128 1.53, O114 1.66, C130 1.84, C134 1.85", "H129": "H120 0.76"}, "bader_charges_e": {"O114": -1.54, "O117": -1.22, "H120": 0.06, "Si127": 2.86, "H129": -0.07}, "gap_eV": {"r²SCAN+rVV10": 4.66, "HSE06-D3(BJ)": 5.74}, "dipole_e_Å": 0.4, "other_bonds_since_the_reactants": "Hf107–H128 and Hf108–O123 formed, and Hf107–O114 parted"}, {"state": "the surface after the step", "is": "a minimum", "lengths_Å": {"Si127–O114": 1.66}, "bonded_neighbours_Å": {"O114": "Si127 1.66, Hf93 2.22, Hf102 2.23, Hf107 2.69", "O117": "Hf93 1.97, Hf106 1.98", "Si127": "H128 1.53, O114 1.66, C130 1.84, C134 1.85"}, "bader_charges_e": {"O114": -1.54, "O117": -1.21, "Si127": 2.86}, "gap_eV": {"r²SCAN+rVV10": 4.62, "HSE06-D3(BJ)": 5.71}, "band_edges_from_the_vacuum_eV": {"r²SCAN+rVV10": {"highest_filled": -6.29, "lowest_empty": -1.66}, "HSE06-D3(BJ)": {"highest_filled": -7.01, "lowest_empty": -1.3}}, "dipole_e_Å": 0.37, "other_bonds_since_the_reactants": "Hf107–H128 and Hf108–O123 formed, and Hf107–O114 parted"}, {"state": "the leaving gas", "is": "a molecule of H₂", "lengths_Å": {"H120–H129": 0.74}, "stiff_vibrations_per_cm": [4376], "bonded_neighbours_Å": {"H120": "H129 0.74", "H129": "H120 0.74"}, "bader_charges_e": {"H120": 0.03, "H129": -0.03}, "homo_lumo_gap_eV": {"r²SCAN+rVV10": 10.86, "HSE06-D3(BJ)": 11.46}}]}, "structures": {"about": "Positions in Å of the reacting groups and the atoms that hold them, with the vacuum along +z. The slab is periodic in its plane, so two bonded atoms may be printed a cell apart. The minima and saddles are r²SCAN+rVV10's.", "the path's start": "Hf93 1.41 1.70 14.44; Hf102 4.52 3.21 14.77; Hf106 -1.26 3.50 15.07; Hf107 4.35 -0.27 15.17; O114 3.14 1.73 15.72; O117 0.35 2.57 16.10; H120 0.96 2.97 16.75; Si127 3.20 1.72 17.46; H128 4.03 0.16 17.09; H129 2.35 3.04 17.52; C130 2.05 0.66 18.49; H131 2.59 -0.12 19.03; H132 1.33 0.16 17.83; H133 1.48 1.28 19.19; C134 4.77 2.49 18.10; H135 4.99 3.43 17.57; H136 5.66 1.86 18.07; H137 4.58 2.81 19.14", "the saddle": "Hf93 1.36 1.73 14.47; Hf102 4.52 3.21 14.76; Hf106 -1.22 3.48 15.11; Hf107 4.36 -0.30 15.11; O114 3.12 1.74 15.74; O117 0.39 2.61 16.06; H120 1.32 2.91 16.89; Si127 3.20 1.56 17.42; H128 4.05 0.21 17.18; H129 2.08 3.05 17.44; C130 1.89 0.70 18.42; H131 2.31 -0.13 18.99; H132 1.13 0.28 17.74; H133 1.38 1.39 19.09; C134 4.55 2.64 18.13; H135 4.46 3.68 17.78; H136 5.54 2.25 17.87; H137 4.46 2.68 19.22", "the path's end": "Hf93 1.32 1.78 14.56; Hf102 4.51 3.21 14.77; Hf106 -1.23 3.48 15.11; Hf107 4.39 -0.37 15.04; O114 3.12 1.86 15.87; O117 0.30 2.62 16.04; H120 1.65 4.14 16.84; Si127 3.37 1.42 17.45; H128 4.03 0.05 17.27; H129 2.17 4.63 17.08; C130 1.81 1.12 18.38; H131 2.04 0.76 19.39; H132 1.19 0.36 17.88; H133 1.22 2.03 18.45; C134 4.60 2.57 18.20; H135 4.26 3.61 18.12; H136 5.57 2.47 17.71; H137 4.75 2.36 19.26"}, "notes_on_the_results": {"doubts": ["The path's start lies 0.42 eV above the adsorbed complex. No path up to it was converged, so a higher saddle may lie there. Or a much easier way may start from that complex.", "By the path's start, Hf107–H128 formed, and Si127–H128 parted too. The equation doesn't show that, and the energies include it."]}, "run_times": ["search for the step's paths with the learned potential PET-MAD and D3(BJ) (137 atoms): 7,660 s on 16 vCPUs (AMD EPYC).", "first guesses at the step's saddles with the learned potential PET-MAD and D3(BJ) (137 atoms): 605 s on 16 vCPUs (AMD EPYC).", "searches for saddles and their ends with a learned potential, and not DFT, 3 runs (137 atoms): 31 to 429 s each on one shared H100.", "turning groups about their bonds, with no energies: 3 s on 4 vCPUs (AMD EPYC).", "relaxations with a learned potential, and not DFT, 2 runs (135 to 137 atoms): 44 to 60 s each on one shared H100.", "checks of the proposed structures with the learned potential PET-MAD and D3(BJ), 2 runs (137 atoms): 51 to 642 s each on 8 vCPUs (AMD EPYC).", "r²SCAN+rVV10 relaxation in VASP, with the learned potential PET-MAD choosing the steps (126 atoms): 1,140 s on 16 vCPUs (Intel Xeon).", "r²SCAN+rVV10 single point in VASP, after a rough start in RPBE, 14 runs (126 to 137 atoms): 272 to 1,264 s each on 32 vCPUs (AMD EPYC, Intel Xeon).", "r²SCAN+rVV10 relaxation of a molecule in VASP, with the learned potential PET-MAD choosing the steps, 2 runs (2 to 11 atoms): 76 to 569 s each on 8 vCPUs (AMD EPYC).", "r²SCAN+rVV10 single point of a molecule in VASP, after a rough start in RPBE, 2 runs (2 to 11 atoms): 97 to 172 s each on 8 vCPUs (AMD EPYC).", "r²SCAN+rVV10 search for saddles and their ends in VASP, with the learned potential PET-MAD choosing the steps (137 atoms): 11,559 s on 32 vCPUs (AMD EPYC).", "r²SCAN+rVV10 relaxation in VASP, with the learned potential PET-MAD choosing the steps, 10 runs (126 to 137 atoms): 560 to 1,244 s each on 32 vCPUs (AMD EPYC, Intel Xeon).", "search for the lowest product with the learned potential PET-MAD and D3(BJ) (137 atoms): 421 s on 16 vCPUs (AMD EPYC).", "rev-vdW-DF2 single point in VASP, after a rough start in RPBE, 6 runs (126 to 137 atoms): 518 to 1,434 s each on 16 vCPUs (AMD EPYC, Intel Xeon).", "RPBE single point in VASP, after a rough start in RPBE, 6 runs (126 to 137 atoms): 291 to 1,559 s each on 16 vCPUs (AMD EPYC, Intel Xeon).", "HSE06-D3(BJ) single point in VASP, after a rough start in RPBE, 6 runs (126 to 137 atoms): 1,432 to 2,302 s each on 32 vCPUs (AMD EPYC, Intel Xeon).", "rev-vdW-DF2 single point of a molecule in VASP, after a rough start in RPBE, 2 runs (2 to 11 atoms): 29 to 77 s each on 8 vCPUs (AMD EPYC).", "RPBE single point of a molecule in VASP, after a rough start in RPBE, 2 runs (2 to 11 atoms): 23 to 31 s each on 8 vCPUs (AMD EPYC, Intel Xeon).", "HSE06-D3(BJ) single point of a molecule in VASP, after a rough start in RPBE, 2 runs (2 to 11 atoms): 24 to 41 s each on 8 vCPUs (AMD EPYC, Intel Xeon).", "r²SCAN+rVV10 force constants by finite differences in VASP, 5 runs (126 to 137 atoms): 6,607 to 15,873 s each on 32 vCPUs (AMD EPYC).", "r²SCAN+rVV10 force constants by finite differences in VASP, 2 runs (2 to 11 atoms): 402 to 2,578 s each on 8 vCPUs (AMD EPYC)."]}